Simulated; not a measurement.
{"formula": "CaAu6In", "space_group": "Amm2", "property": "plasma frequency and Fermi velocity", "method": {"name": "r²SCAN", "program": "The DFT code and BoltzTraP2 26.3.1", "known_error": "In our tests on 28 metals, its plasma frequencies missed the measured ones by 13% in the median and were mostly too high, most of all in the magnets Fe and FeSn, at 1.7 and 2.6 times the measured."}, "notes": ["BoltzTraP2 interpolated the bands from 594 irreducible k-points. The sums over the Fermi surface are at 300 K, without spin–orbit coupling. The plasma frequency is Drude's, unscreened. All electrons are taken to have one mean free path λ, which isn't calculated. Correlations that make electrons heavier are left out."], "values": {"plasma_frequency_eV": 6.23, "rms_fermi_velocity_1e5_m_per_s": 9.39, "resistivity_times_mean_free_path_1e-16_ohm_m2": 12.5, "lowest_plasma_frequency_eV": 5.43, "highest_plasma_frequency_eV": 6.85, "resistivity_times_mean_free_path_along_best_axis_1e-16_ohm_m2": 10.9, "resistivity_times_mean_free_path_along_worst_axis_1e-16_ohm_m2": 15.6}, "structure": {"cell": {"a": 4.729, "b": 6.715, "c": 9.722}, "sites": [["Ca", "2a", 0, 0, 0], ["Au", "2a", 0, 0, 0.4476], ["Au", "2b", 0.5, 0, 0.8126], ["Au", "4d", 0, 0.2136, 0.7257], ["Au", "4e", 0.5, 0.2169, 0.5478], ["In", "2b", 0.5, 0, 0.2735]], "relaxed_in": "r²SCAN", "starting_structure": "a calculated one from the Alexandria database"}, "ground_state": {"method": "r²SCAN", "program": "dft", "energy_above_hull_meV_per_atom": 70, "magnetic_order": "none"}, "notes_on_the_results": {"notes": ["The plasma frequency is 6.85 eV along a, 6.33 along b and 5.43 along c, with a root mean square of 6.23. On their own k-mesh, these sums have 0.33 states per eV and atom at the Fermi level.", "The resistivity times λ is 10.9 × 10⁻¹⁶ Ω m² along a, 11.9 along b and 15.6 along c, with a harmonic mean of 12.5."]}, "run_times": {"this_property": ["r²SCAN single point with band energies (8 atoms, 288 k-points, bands at 90 k-points): 34 s on 4 vCPUs (Intel Xeon).", "r²SCAN single point with band energies, 4 runs (8 atoms, 288 k-points): from 15 s (bands at 234 k-points) to 24 s (bands at 594 k-points) on 16 vCPUs (AMD EPYC), summing to 73 s.", "BoltzTraP2, band interpolation and Boltzmann transport, 3 runs (8 atoms, 5 bands): from 13 s (234 irreducible k-points) to 22 s (594 irreducible k-points) on 4 vCPUs (Intel Xeon), summing to 51 s.", "Together these used 25 vCPU-minutes."]}}